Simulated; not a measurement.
{"series": "A radical breaks one of a surface atom's bonds (the etchant: I; the surface: Ge(100)-(2×1), with one H on each dimer atom; the site: 1; the atom's end groups: I; the atom's bonds to the solid: 3; the atom that the radical attacks: the reacting one; the kind of bond: one to the solid)", "what_changes": "the bond", "about": "These values are gathered from the members' own records, and the series may have further members that aren't given here. A pair of members is compared in the methods that have both. The methods disagree on it if two put it in opposite orders, each by more than any stated margin, and it's otherwise too close to tell if one is within that margin. Signs are counted likewise. A percentage is null where the mean size is within the margin. Agreement between methods doesn't show that they're right.", "quantities": [{"quantity": "the adsorption energy, in eV", "methods_and_checks": ["Plane-wave PAW DFT on slabs in the DFT code, with no zero-point terms. A learned potential proposed the structures, r²SCAN+rVV10 converged them, and any other method is a single point on those. For five abstractions of H from silanes and germane by H or Br atoms in the gas, whose measured activation energies are 0.03 to 0.22 eV, r²SCAN+rVV10 and HSE06-D3(BJ) gave no barrier, and CCSD(T) on r²SCAN+rVV10's paths was 67% too low, so all missed our mark. The highest step of one atom's removal didn't predict the measured activation energies of eight whole etches of Si and SiO₂, and missed our mark. Three of those, all by halogens or their atoms, had a stage for which no path to a stable product was found, and the other five were off by 0.8 eV on average (about 80%). RPBE has no dispersion term, so can put a state that dispersion binds, as it does a large adsorbed molecule, far too high. The methods' agreement is therefore also counted without it."], "members": [{"member": "to *Ge (a back bond)", "note": "Its own record lists a doubt. One of its states has partly filled levels, and so no true spin state. Here the adsorbed radical has already lost most of its spin, and so is chemically bound.", "r²SCAN+rVV10": -0.84, "HSE06-D3(BJ)": -0.79, "rev-vdW-DF2": -1.07, "RPBE": -0.42}, {"member": "to *GeH (a dimer bond)", "note": "Its own record lists a doubt. A search for the etchant's first reaction there has a record of its own. Here the adsorbed radical has already lost most of its spin, and so is chemically bound.", "r²SCAN+rVV10": -0.84, "HSE06-D3(BJ)": -0.79, "rev-vdW-DF2": -1.07, "RPBE": -0.42}], "agreement": {"margin": 0.03, "all methods but RPBE": {"on_each_member's_sign": {"agree": 2, "disagree": 0}, "on_each_pair's_order": {"agree": 0, "disagree": 0, "too_close_to_tell": 1}}, "all methods": {"on_each_member's_sign": {"agree": 2, "disagree": 0}, "on_each_pair's_order": {"agree": 0, "disagree": 0, "too_close_to_tell": 1}}, "HSE06-D3(BJ) against r²SCAN+rVV10": {"on_each_member's_sign": {"agree": 2, "disagree": 0}, "on_each_pair's_order": {"agree": 0, "disagree": 0, "too_close_to_tell": 1}, "mean_difference": 0.05, "mean_absolute_difference_as_percent_of_the_mean_size": 6.0, "mean_absolute_difference_in_changes_between_members_as_percent_of_their_mean_size": null}, "rev-vdW-DF2 against r²SCAN+rVV10": {"on_each_member's_sign": {"agree": 2, "disagree": 0}, "on_each_pair's_order": {"agree": 0, "disagree": 0, "too_close_to_tell": 1}, "mean_difference": -0.23, "mean_absolute_difference_as_percent_of_the_mean_size": 27.4, "mean_absolute_difference_in_changes_between_members_as_percent_of_their_mean_size": null}, "RPBE against r²SCAN+rVV10": {"on_each_member's_sign": {"agree": 2, "disagree": 0}, "on_each_pair's_order": {"agree": 0, "disagree": 0, "too_close_to_tell": 1}, "mean_difference": 0.42, "mean_absolute_difference_as_percent_of_the_mean_size": 50.0, "mean_absolute_difference_in_changes_between_members_as_percent_of_their_mean_size": null}}}]}